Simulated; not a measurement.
{"formula": "La2NiSb2", "space_group": "P6_3/mmc", "property": "optical response and colour of a metal", "method": {"name": "r²SCAN+rVV10", "program": "dft", "known_error": "In our tests on 21 metals, its reflectance near 633 nm missed the measured one by 4 percentage points in the median, but by 19 to 28 in copper, TiN and AuAl₂, and in an earlier test by 38 in VN."}, "notes": ["The spectrum is that of independent particles, without local fields or spin–orbit coupling. The free electrons' damping isn't calculated, but taken as 0.1 eV. The transitions between bands are smeared by 0.1 eV, and their lifetimes, which would smooth peaks and dips, are left out.", "A reflectance is a flat surface's at normal incidence, and the colour is that of its mirror reflection in daylight. They and ε are means over polarisations. The film is free-standing and has that mean ε, and the sunlight is AM1.5G. The sphere is far smaller than the wavelength, and a value for a range is a mean over photon energy.", "r²SCAN+rVV10 misplaces the f levels of La, so the transitions from or to them are unreliable."], "caution": "Some of these results are doubtful; see the notes after them.", "values": {"unscreened_plasma_energy_of_free_electrons_eV": null, "polarisation_of_plasmon_and_onset": "none, as they are those of the mean ε", "lowest_plasmon_eV": null, "interband_onset_eV": null, "reflectance_percent": {"450 nm": 38, "550 nm": 39, "633 nm": 45, "650 nm": 46}, "permittivity_at_633_nm": {"ε1": 4.4, "ε2": 16}, "interband_ε2": {"0.5 eV": 2.8, "0.75 eV": 12, "1 eV": 25, "1.25 eV": 17, "1.5 eV": 11, "2 eV": 15, "3 eV": 10, "5 eV": 9.8}, "colour_CIELAB": {"L*": 69, "a*": 6, "b*": 2, "C*": 6}, "sunlight_absorbed_by_an_opaque_piece_percent": 57, "daylight_through_a_10_nm_film_percent": 37, "width_of_hyperbolic_range_eV": 0.0, "absorption_of_a_small_sphere_in_water_um2_per_um3": {"400 to 700 nm": 14, "700 to 1350 nm": 4.8}, "mean_interband_ε2_from_800_to_2500_nm": 15}, "structure": {"cell": {"a": 4.477, "c": 16.012}, "sites": [["La", "4f", "1/3", "2/3", 0.6211], ["Ni", "2b", 0, 0, 0.25], ["Sb", "2a", 0, 0, 0], ["Sb", "2c", "1/3", "2/3", 0.25]], "relaxed_in": "r²SCAN+rVV10", "starting_structure": "a calculated one from the Alexandria database"}, "ground_state": {"method": "r²SCAN+rVV10", "program": "dft", "energy_above_hull_meV_per_atom": 45, "magnetic_order": "none"}, "notes_on_the_results": {"notes": ["In this method it is a semimetal, whose few free carriers depend on how the Fermi level is smeared. Their plasma energy comes out about 1.2 eV (1.3 across c and 0.9 along c), which is too rough to count as a value, and the plasmon gets none either.", "Up to 8 eV, the mean ε₂ of the transitions between bands has local peaks of 26 at 1.0 eV and 18 at 1.8 eV. It is already over 1 at 0.3 eV, the lowest energy that is looked at, so no onset is given.", "At 633 nm, by axis, ε is 4.5 + 18i across c and 4.3 + 10i along c. Depending on the polarisation, it reflects 49% across c and 37% along c, a contrast of 11 points by the unrounded values.", "The absorption of a small sphere of it in water has no strong, clear peak between 0.5 and 5 eV, but rises to 42 μm² per μm³ by 5 eV. The sphere's plasmon needs ε₁ near −3.5 and a small ε₂.", "From 5.13 eV to 5.33 eV, ε₁ is negative for one polarisation and positive for another, and that is the widest of several such stretches. But to count as hyperbolic it has to be larger in size than ε₂ in both, and no such range is 0.05 eV wide. Within that stretch it comes nearest at 5.22 eV, where ε is −0.77 + 9.5i across c and 1.0 + 11i along c."]}, "run_times": {"this_property": ["r²SCAN+rVV10 single point with independent-particle optics (10 atoms, 300 k-points, 205 bands, k·p interpolation between the k-points): 2.5 min on 4 vCPUs (AMD EPYC)."]}}